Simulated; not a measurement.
{"material": "amorphous SiO₂/largely crystalline HfO₂ with an oxide layer of 50% Ca and 50% Po", "family": "dipole layers between amorphous silica and largely crystalline hafnia", "design": {"dopant": "Ca", "codopant": "Po", "share": 50}, "added_cations_1e14_per_cm2": {"Ca": 3.63, "Po": 3.63}, "method": "Learned potentials made this structure. NEP89 quenched the two films, and PET-MAD relaxed them, and then, with every mass set to 25 u, melted the middle of the stack at 5000 K, held it at 3200 K for 4.5 ps, cooled it to 1400 K in 9 ps and then to 100 K, and relaxed it. r²SCAN at 500 eV (PAW, Γ point, dipole correction) then relaxed it for up to 12 steps, towards 0.12 eV/Å. Atoms tagged 0 stayed where the potentials put them, and those tagged 2 moved as one body. The undoped stacks' and crystalline oxides' values were calculated beforehand in the DFT code, with the same PAW files. A threshold shift is the vacuum step of a blank, which is the same stack with a layer of HfO₂, less this stack's.", "check_against_measurements": "This method missed its check: for six elements, differences between mean shifts were 0.32 V off, where 0.25 was allowed and predicting no change gives 0.44. That supports a large change's direction, and not its size. The other quantities are unchecked. No measured shift was compared for Ca. No measured shift was compared for Po.", "limits": "There is no silicon channel, gate metal or fixed charge, and the layer was put at the interface by hand. The potentials have no explicit long-range electrostatics. PET-MAD's energies favour large dipoles more than r²SCAN's do, so it probably exaggerates differences between layers. The slab's free faces can set its gap. The melt's height is fixed by an assumed volume for each oxide, which the added thickness mostly repeats.", "note": "This is one small glass. Its step scatters from glass to glass by 0.6 to 1.2 V, depending on the layer, so only the mean of many is a prediction. A state's shares are as the DFT code divides it among the atoms, and another division would give other shares.", "zero_of_the_shifts": "The blank only adds HfO₂ to HfO₂, which should shift nothing, yet its vacuum step lies 0.26 ± 0.05 V from that of the stack with no layer, for an unknown cause. So the zero of these shifts is unsure by about that much, and those from the blank were mostly more negative than the measured ones.", "threshold_shift_of_all_cells_V": {"mean": -0.968, "standard_error": 0.074, "cells": 127, "mean_from_the_stack_with_no_layer": -0.707}, "r2SCAN": {"vacuum_step_hafnia_less_silica_eV": -0.958, "slab_gap_eV": 3.198, "highest_filled_state_shares": {"Si": 0.03, "O": 0.88, "Hf": 0.0, "Ca": 0.0, "Po": 0.08}, "lowest_empty_state_shares": {"Si": 0.01, "O": 0.49, "Hf": 0.04, "Ca": 0.01, "Po": 0.46}, "threshold_shift_V": -0.309, "largest_force_left_eV_per_angstrom": 0.055, "dopants": {"Ca": {"effective_coordination_number": 5.88, "oxygen_bond_angstrom": 2.441, "share_of_its_oxygens_on_Si": 0.75, "share_of_its_oxygens_on_Hf": 0.25}, "Po": {"effective_coordination_number": 4.14, "oxygen_bond_angstrom": 2.124, "share_of_its_oxygens_on_Si": 0.44, "share_of_its_oxygens_on_Hf": 0.44}}, "Si_O_Si_bridges": 41, "oxygens_on_one_Si": 14, "O_O_bonds": 0}, "structure_from_the_learned_potentials": {"cell_angstrom": [10.5, 10.5, 29.0], "elements": "Si O Si O O O O O O Si O O Si O O O Si O O O Si O O O Si O O O O O Si O Si Si Si Si Si Si O O O O O Si Si O O O Si O O Si O Si Si O O Si O Si O O O O Si O O O O O Si O O O O Hf O O O O Hf O O Hf O Hf Hf O O O O O Hf O Hf O Hf O Hf Hf Hf O Hf O Hf O Hf O Hf O O Hf O O Hf O Hf O O O O O O Hf Hf Hf Hf O O O O Hf O O O O O O O O O Hf O O O O Ca O O Ca Po O O O O Ca Po Po O Po O O O Ca", "tags": "11010110011110111000000011111010111100011100100100101001100110111001000112222112122212121111211211121212221122211211221112111221122222221111221211111111111111111111", "positions_angstrom": [[0.185, 1.465, 13.154], [9.252, 1.79, 12.42], [9.562, 9.841, 6.444], [0.093, 8.277, 12.188], [8.583, 8.67, 5.836], [0.916, 9.731, 19.432], [3.665, 2.153, 11.238], [3.155, 3.699, 8.0], [9.185, 4.072, 5.74], [2.737, 6.226, 13.836], [2.475, 0.195, 9.933], [0.337, 2.637, 14.246], [7.39, 7.572, 9.648], [2.905, 9.26, 7.732], [2.881, 8.126, 10.257], [6.295, 3.422, 10.143], [2.217, 9.24, 9.277], [1.441, 1.63, 7.435], [7.373, 2.01, 5.919], [2.531, 6.176, 7.449], [7.741, 3.559, 6.371], [5.068, 5.57, 7.729], [2.299, 7.861, 5.509], [6.284, 1.317, 8.191], [2.261, 1.62, 10.704], [1.491, 2.701, 9.75], [9.353, 10.18, 10.869], [6.92, 5.758, 14.225], [4.556, 9.964, 11.984], [8.574, 0.166, 7.461], [5.601, 8.734, 11.795], [7.752, 3.458, 8.026], [3.424, 6.755, 10.99], [7.094, 2.466, 9.104], [5.595, 4.95, 13.661], [8.445, 0.935, 11.265], [7.122, 0.737, 6.934], [2.515, 6.272, 5.832], [0.587, 4.054, 7.455], [1.306, 1.204, 11.985], [0.123, 0.108, 14.06], [3.566, 5.635, 9.841], [2.121, 0.061, 5.531], [1.067, 1.28, 5.866], [6.592, 9.188, 14.655], [4.037, 5.784, 5.355], [10.129, 0.573, 5.532], [0.644, 8.889, 9.536], [3.575, 5.255, 8.284], [0.416, 9.106, 6.956], [6.902, 6.061, 9.978], [7.108, 8.424, 6.535], [6.531, 8.524, 13.113], [5.492, 5.781, 6.169], [1.964, 9.177, 6.406], [6.5, 8.665, 10.447], [2.523, 6.149, 12.178], [1.657, 3.068, 8.171], [7.347, 8.009, 8.095], [6.79, 4.756, 11.0], [8.896, 7.651, 10.3], [6.373, 9.893, 6.376], [0.772, 4.55, 19.839], [5.544, 5.009, 12.019], [10.056, 8.741, 10.748], [0.985, 2.749, 5.157], [1.237, 5.369, 5.284], [8.31, 1.814, 9.922], [6.233, 7.219, 5.903], [6.572, 4.59, 5.843], [0.334, 4.105, 5.854], [7.016, 0.524, 11.83], [2.076, 7.241, 18.077], [2.372, 8.191, 22.022], [0.609, 3.258, 23.838], [4.121, 7.078, 22.309], [5.867, 5.671, 21.823], [0.576, 1.642, 20.252], [6.263, 9.199, 18.462], [7.625, 0.451, 23.774], [5.816, 0.335, 19.546], [4.117, 3.262, 23.836], [0.616, 0.449, 23.78], [4.115, 1.827, 22.311], [0.237, 3.076, 16.693], [0.621, 7.075, 22.316], [9.424, 5.633, 19.654], [7.613, 3.261, 23.833], [9.041, 3.768, 18.893], [5.792, 1.529, 17.907], [3.955, 9.791, 19.283], [9.568, 6.523, 17.822], [9.364, 4.41, 23.411], [9.037, 8.962, 19.095], [5.718, 5.596, 19.676], [2.36, 0.414, 21.826], [9.461, 0.2, 19.726], [5.523, 8.472, 15.686], [7.773, 2.754, 17.619], [2.363, 4.41, 23.411], [2.435, 0.403, 19.78], [5.865, 2.942, 22.016], [0.25, 8.227, 18.224], [4.114, 5.702, 23.777], [0.611, 1.824, 22.309], [4.128, 8.51, 23.837], [1.946, 3.51, 15.804], [0.513, 6.98, 20.147], [5.866, 4.412, 23.405], [7.621, 8.51, 23.835], [5.872, 8.194, 22.014], [10.299, 1.017, 16.031], [9.432, 6.277, 14.792], [9.364, 5.67, 21.83], [2.35, 5.864, 19.489], [4.271, 1.709, 20.152], [9.374, 9.663, 23.407], [9.375, 8.192, 22.022], [5.873, 3.389, 14.019], [5.594, 6.454, 17.841], [2.292, 7.74, 14.216], [0.626, 8.507, 23.843], [5.983, 0.237, 14.54], [4.21, 3.017, 18.434], [0.598, 2.985, 18.668], [7.616, 1.826, 22.305], [5.874, 9.66, 23.406], [7.584, 6.362, 20.139], [1.928, 1.308, 15.87], [5.869, 0.418, 21.823], [7.612, 5.703, 23.783], [7.621, 7.078, 22.31], [4.118, 0.451, 23.779], [2.362, 2.938, 22.026], [9.37, 0.417, 21.819], [2.358, 5.666, 21.827], [7.629, 1.202, 20.044], [9.623, 1.345, 18.08], [4.122, 6.921, 20.143], [4.701, 7.393, 11.733], [0.615, 5.699, 23.788], [2.373, 9.66, 23.411], [4.28, 5.748, 14.172], [9.363, 2.945, 22.017], [8.112, 4.658, 11.895], [6.159, 3.896, 18.613], [10.486, 8.363, 14.657], [8.422, 1.776, 15.884], [2.362, 4.277, 17.712], [8.447, 6.757, 12.744], [7.932, 6.379, 16.117], [1.897, 5.066, 14.609], [3.981, 2.82, 16.247], [3.931, 4.467, 19.755], [0.132, 9.524, 16.652], [8.344, 3.471, 14.17], [3.962, 0.798, 15.82], [5.197, 1.457, 12.613], [2.396, 1.842, 18.426], [4.69, 8.242, 17.643], [3.489, 0.974, 13.869], [8.09, 8.745, 15.054], [7.892, 4.311, 16.37], [2.301, 9.453, 12.702]]}, "structure_after_r2SCAN": {"cell_angstrom": [10.5, 10.5, 29.0], "elements": "Si O Si O O O O O O Si O O Si O O O Si O O O Si O O O Si O O O O O Si O Si Si Si Si Si Si O O O O O Si Si O O O Si O O Si O Si Si O O Si O Si O O O O Si O O O O O Si O O O O Hf O O O O Hf O O Hf O Hf Hf O O O O O Hf O Hf O Hf O Hf Hf Hf O Hf O Hf O Hf O Hf O O Hf O O Hf O Hf O O O O O O Hf Hf Hf Hf O O O O Hf O O O O O O O O O Hf O O O O Ca O O Ca Po O O O O Ca Po Po O Po O O O Ca", "tags": "11010110011110111000000011111010111100011100100100101001100110111001000112222112122212121111211211121212221122211211221112111221122222221111221211111111111111111111", "positions_angstrom": [[0.223, 1.484, 13.055], [9.283, 1.81, 12.344], [9.562, 9.841, 6.444], [0.113, 8.269, 12.134], [8.583, 8.67, 5.836], [1.017, 9.749, 19.255], [3.694, 2.194, 11.186], [3.155, 3.699, 8.0], [9.185, 4.072, 5.74], [2.735, 6.257, 13.791], [2.519, 0.209, 9.895], [0.434, 2.682, 14.098], [7.384, 7.566, 9.636], [2.905, 9.26, 7.732], [2.896, 8.141, 10.25], [6.292, 3.392, 10.136], [2.234, 9.251, 9.267], [1.441, 1.63, 7.435], [7.373, 2.01, 5.919], [2.531, 6.176, 7.449], [7.741, 3.559, 6.371], [5.068, 5.57, 7.729], [2.299, 7.861, 5.509], [6.284, 1.317, 8.191], [2.304, 1.639, 10.659], [1.484, 2.714, 9.743], [9.348, 10.171, 10.83], [6.887, 5.792, 14.162], [4.581, 9.995, 11.927], [8.574, 0.166, 7.461], [5.598, 8.75, 11.78], [7.752, 3.458, 8.026], [3.429, 6.767, 10.982], [7.105, 2.456, 9.093], [5.593, 4.954, 13.599], [8.471, 0.951, 11.202], [7.122, 0.737, 6.934], [2.515, 6.272, 5.832], [0.587, 4.054, 7.455], [1.343, 1.178, 11.913], [0.132, 0.131, 13.955], [3.577, 5.649, 9.834], [2.121, 0.061, 5.531], [1.067, 1.28, 5.866], [6.612, 9.278, 14.613], [4.037, 5.784, 5.355], [10.129, 0.573, 5.532], [0.659, 8.902, 9.508], [3.575, 5.255, 8.284], [0.416, 9.106, 6.956], [6.896, 6.055, 9.945], [7.108, 8.424, 6.535], [6.556, 8.579, 13.08], [5.492, 5.781, 6.169], [1.964, 9.177, 6.406], [6.482, 8.648, 10.426], [2.508, 6.143, 12.142], [1.657, 3.068, 8.171], [7.347, 8.009, 8.095], [6.77, 4.749, 10.959], [8.897, 7.65, 10.269], [6.373, 9.893, 6.376], [0.868, 4.571, 19.704], [5.515, 5.025, 11.956], [10.065, 8.741, 10.708], [0.985, 2.749, 5.157], [1.237, 5.369, 5.284], [8.366, 1.827, 9.856], [6.233, 7.219, 5.903], [6.572, 4.59, 5.843], [0.334, 4.105, 5.854], [7.02, 0.604, 11.734], [2.185, 7.25, 17.892], [2.485, 8.206, 21.83], [0.722, 3.273, 23.645], [4.234, 7.092, 22.116], [5.98, 5.686, 21.631], [0.684, 1.664, 20.064], [6.348, 9.124, 18.444], [7.738, 0.466, 23.582], [5.914, 0.342, 19.359], [4.23, 3.277, 23.643], [0.728, 0.464, 23.588], [4.228, 1.842, 22.118], [0.278, 3.116, 16.544], [0.734, 7.09, 22.123], [9.527, 5.652, 19.487], [7.726, 3.276, 23.641], [9.148, 3.796, 18.738], [5.856, 1.513, 17.713], [4.002, 9.888, 18.912], [9.645, 6.538, 17.642], [9.476, 4.425, 23.218], [9.131, 8.98, 18.903], [5.856, 5.583, 19.488], [2.472, 0.429, 21.633], [9.565, 0.202, 19.551], [5.475, 8.645, 15.63], [7.87, 2.744, 17.5], [2.476, 4.424, 23.218], [2.515, 0.45, 19.588], [5.978, 2.957, 21.823], [0.354, 8.233, 18.066], [4.226, 5.716, 23.584], [0.724, 1.839, 22.116], [4.24, 8.525, 23.645], [1.965, 3.537, 15.648], [0.615, 7.004, 19.95], [5.979, 4.426, 23.212], [7.734, 8.525, 23.643], [5.984, 8.209, 21.821], [10.355, 1.004, 15.914], [9.439, 6.321, 14.65], [9.477, 5.685, 21.637], [2.445, 5.857, 19.291], [4.366, 1.714, 19.972], [9.487, 9.678, 23.214], [9.487, 8.207, 21.829], [5.892, 3.379, 13.9], [5.805, 6.42, 17.656], [2.361, 7.79, 14.147], [0.739, 8.522, 23.65], [6.014, 0.328, 14.436], [4.307, 3.024, 18.257], [0.689, 3.03, 18.508], [7.729, 1.841, 22.112], [5.987, 9.674, 23.213], [7.698, 6.384, 19.955], [1.942, 1.301, 15.781], [5.981, 0.433, 21.631], [7.725, 5.718, 23.59], [7.734, 7.092, 22.117], [4.23, 0.466, 23.586], [2.475, 2.953, 21.833], [9.482, 0.432, 21.626], [2.47, 5.681, 21.635], [7.73, 1.236, 19.808], [9.724, 1.364, 17.922], [4.254, 6.957, 19.896], [4.681, 7.415, 11.766], [0.728, 5.714, 23.595], [2.485, 9.675, 23.218], [4.248, 5.689, 14.14], [9.476, 2.96, 21.824], [8.091, 4.643, 11.85], [6.277, 3.86, 18.489], [10.506, 8.375, 14.525], [8.485, 1.806, 15.748], [2.4, 4.316, 17.563], [8.447, 6.744, 12.654], [7.992, 6.388, 16.029], [1.824, 5.155, 14.552], [4.022, 2.827, 16.09], [4.04, 4.49, 19.553], [0.222, 9.519, 16.5], [8.372, 3.498, 14.083], [3.962, 0.819, 15.712], [5.232, 1.495, 12.561], [2.494, 1.89, 18.243], [4.773, 8.174, 17.593], [3.507, 1.03, 13.782], [8.094, 8.838, 15.053], [7.962, 4.335, 16.265], [2.372, 9.479, 12.625]]}, "run_times": ["melt and quench of 2 cells with the learned potential PET-MAD, 64 runs (164 atoms): 1,978 to 8,835 s each on 4 vCPUs (AMD EPYC, Intel Xeon).", "r²SCAN relaxation, 127 runs (164 atoms): 495 to 2,556 s each on 16 vCPUs (AMD EPYC, Intel Xeon).", "HSE06 single point, 4 runs (164 atoms): 1,406 to 2,789 s each on 16 vCPUs (Intel Xeon)."]}